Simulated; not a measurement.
{"fragment": "RuCp2", "formula": "RuC10H10", "covered_by": "H*, 20 in the cell, or 11.8 a nm²", "abbreviations": {"Cp": "cyclopentadienyl, C5H5"}, "face": "Ru(10-15)", "about": "Part of a network of reactions for the thermal atomic layer deposition of Ru on itself. The slab was cut from the crystal at rev-vdW-DF2's lattice (a = 2.711, c = 4.276 Å), and is 7.2 Å thick, with its lowest 50% of atoms held. It has narrow (0001) terraces, between steps of both close-packed sorts. In rev-vdW-DF2's tests of this slab with Cl, CO and an adatom, a finer k-mesh than the energies' moved an energy of adsorption by up to 0.01 eV (0.6%), a wider cell (where the site was the same) by 0.01 eV (0.6%), and more held layers by 0.13 eV (7.0%), where the percentages are of those energies' mean size.", "method": "Plane-wave PAW DFT in our DFT code. rev-vdW-DF2 made the structures and vibrations, from starts that learned potentials proposed, and r²SCAN+rVV10, optB88-vdW and RPBE are single points on those structures. optB88-vdW is close kin to rev-vdW-DF2, so their agreement shows little. RPBE has no dispersion, so it binds large fragments too weakly, to the slab and to each other. A star marks what is adsorbed. Energies are electronic, with no zero-point energy unless they say so. PET-MAD ran with D3 dispersion. The slab is Ru100, with its lowest 50 atoms held, in a cell of 1.69 nm² by 27.5 Å, with a dipole correction. Its k-mesh is 2×2 shifted for structures and 2×2 shifted for energies, which are extrapolated from a Gaussian smearing of 0.2 eV. Each energy had a search for lower electronic states. rev-vdW-DF2's also tested for a magnet, and the other methods have spin only where it found one. In a bond or a structure the slab's atoms are marked (s) and the layer's (l), and z is from the slab's highest atom under the layer alone. Atoms count as bonded within 1.22 times the sum of their covalent radii plus 0.1 Å, and hollows of different stacking aren't told apart. Wavenumbers are with the slab held still, so by the reduced mass the stretch of a bond to one of its atoms is too low, by up to about half where that atom is much the lighter. The layer is held still too, so the stretch of a heavy atom's bond to one of its light atoms can be several times too low. The layer's copies are spectators, and whatever the equation names is added to them. Every structure has that same count, which stay whole on the slab but are arranged anew, and its energy is taken against the layer alone, as its own search arranged it, which needn't be the lowest way. What is added can squeeze the spectators into the rest of a small cell, which can cost more than on a wide face at this coverage. Only a metal atom that is added, bare or in a complex, may bond to spectators, and not if one of its ligands is their like. Any other bond to one counts as another species, and so as another step. Whether such a layer would form, or last at a process's temperature, isn't tested here.", "the_layer_alone_in_rev-vdW-DF2": {"copies_by_their_bonds": {"H to 3 Ru": 10, "H to 2 Ru": 10}}, "known_errors": ["Against 9 binding energies of H, O and small molecules on Ru, Rh and Ir, derived from measurements, the mean absolute error was 0.33 eV (29% of the mean size) in rev-vdW-DF2, 0.49 (43%) in r²SCAN+rVV10, 0.33 (29%) in optB88-vdW and 0.29 (25%) in RPBE. In rev-vdW-DF2, all of them were too strong. RPBE's error is mostly that of NH₃ and two alkanes, which it binds too weakly or not at all. In rev-vdW-DF2, 7 differences between them of over 0.2 eV (0.61 on average) were 25% off, and 100% had the right sign. So rev-vdW-DF2 missed our pass mark (0.2 eV and 25%, with differences under 50% off and 85% right in sign). Trends between faces are barely tested. No measured case had a halogen, a precursor or a large ligand, or was on Mo or a compound.", "In all 26 whole reactions that were checked against tabulated enthalpies (of metal halides, carbonyls and RuO₄), all four methods put the way from the gaseous precursor to the film too far uphill, by a mean 1.6 to 1.9 eV a molecule (47% to 57% of the mean size). Their spread doesn't show this error, and how it's shared among the steps is unknown.", "That check is of clean faces. Among spectators only two values were checked, water's binding among O on Ru and CO's barrier to burning among O on Rh (with 0.44 of a layer, against the measured 0.5), and the mean absolute error was 0.18 eV (20% of the mean size) in rev-vdW-DF2, 0.33 (37%) in r²SCAN+rVV10, 0.18 (21%) in optB88-vdW and 0.27 (30%) in RPBE. These are too few for a pass.", "A lower arrangement may exist. A fragment that is no step's reactant has seldom had such a start.", "Of 161 random states and tops on covered faces, a search twice as long from another seed found one lower by over 0.1 eV for 29 (18%), by 1.12 eV at most, and only a higher one for 25. It found one for 1 of the 2 that had none.", "In 14 random cases with no spin in the narrower cells, VASP's r²SCAN+rVV10 gave the saddles' heights over their two ends within 0.008 eV of this program's on average (1.0% of their mean size), and 0.04 eV at worst."], "search": "The learned potential PET-MAD relaxed 56 starts, and then 48 changes to the lowest. The starts brought the free molecule down onto the layer or into a hole in it, or took its poses from the clean face, so a lower form may lie behind a barrier. Another learned potential relaxed the lowest again. DFT relaxed 6 of the proposed structures. The given state is from one that was taken from the path of a step.", "reaction": "RuCp2(g) → RuCp2*", "its_energy_eV": {"covered": {"rev-vdW-DF2": -2.27, "r²SCAN+rVV10": -2.59, "optB88-vdW": -1.97, "RPBE": 0.64, "range": "3.23 eV, 173% of their mean size (0.62 eV without RPBE)", "signs": "differ, but only by RPBE's"}, "clean": {"rev-vdW-DF2": -3.41, "r²SCAN+rVV10": -3.79, "optB88-vdW": -3.29, "RPBE": -0.59}}, "rise_from_the_clean_face_eV": {"rev-vdW-DF2": 1.14, "r²SCAN+rVV10": 1.2, "optB88-vdW": 1.32, "RPBE": 1.23, "range": "0.18 eV, 15% of their mean size (0.18 eV without RPBE)", "signs": "agree"}, "entrance": "PET-MAD pressed the molecule through the layer onto the slab and lifted it off in several ways, and DFT relaxed only the highest point of the lowest one or two, with the height of its centre held and springs that keep its bonds from stretching far, which can raise it. A point whose layer then moved by over 0.8 Å is passed over, so the easiest way in may be lower. It lay 3.0 Å from the slab, and at -0.51 eV against the free molecule in rev-vdW-DF2. So no clear barrier over the gas was seen, but the potential may hide one further in.", "in_rev-vdW-DF2": {"bonded": "Ru to 5 Ru; C to 1 Ru (×6); C to 2 Ru", "bonded_on_the_clean_face": "Ru to 5 Ru; C to 1 Ru (×6)", "bonds_to_the_slab_Å": {"Ru1–Ru(s)": [2.58, 2.62, 2.63, 2.72, 2.75], "C2–Ru(s)": [2.23], "C4–Ru(s)": [2.18], "C6–Ru(s)": [2.23], "C8–Ru(s)": [2.35], "C10–Ru(s)": [2.13], "C16–Ru(s)": [2.21], "C18–Ru(s)": [2.2, 2.43]}, "own_bonds_Å": {"Ru1–C2": 2.41, "Ru1–H3": 1.92, "C2–H3": 1.15, "C2–C4": 1.5, "C4–C6": 1.43, "C6–C8": 1.44, "C2–C10": 1.49, "C8–C10": 1.43, "Ru1–C12": 2.17, "Ru1–C14": 2.45, "C12–C14": 1.42, "C14–C16": 1.46, "C16–C18": 1.45, "Ru1–C20": 2.29, "C12–C20": 1.43, "C18–C20": 1.48}, "bader_charge_e": -0.35, "bader_charges_e": {"Ru1": 0.27, "C2": -0.19, "C4": -0.11, "C6": -0.09, "C8": -0.1, "C10": -0.12, "C12": -0.12, "C14": -0.09, "C16": -0.1, "C18": -0.18, "C20": -0.09}, "work_function_eV": {"the_layer_alone": 5.53, "with_it": 4.4}, "wavenumbers_cm-1": "85 105 108 132 143 157 175 183 209 237 272 284 346 376 378 557 568 578 592 741 743 752 759 763 777 777 791 800 822 838 862 869 884 905 941 990 996 1008 1012 1036 1046 1058 1074 1185 1223 1236 1258 1307 1321 1337 1360 1370 1377 2377 2640 3100 3102 3105 3108 3114 3125 3131 3139", "to_the_nearest_spectators_Å": ["H21–H(l) 2.03", "H19–H(l) 2.14", "C16–H(l) 2.37"], "structure_Å": "Ru1 0.00 0.00 0.89; C2 -2.33 0.19 1.47; H3 -1.42 0.67 1.99; C4 -3.56 1.01 1.72; H5 -3.51 2.06 2.00; C6 -4.64 0.13 2.03; H7 -5.58 0.42 2.49; C8 -4.15 -1.23 2.02; H9 -4.72 -2.09 2.38; C10 -2.73 -1.21 1.82; H11 -2.04 -1.95 2.23; C12 0.49 -0.62 2.91; H13 -0.40 -0.62 3.54; C14 1.45 0.42 2.81; H15 1.38 1.40 3.29; C16 2.68 -0.12 2.24; H17 3.67 0.26 2.48; C18 2.39 -1.47 1.80; H19 3.12 -2.30 2.00; C20 0.96 -1.70 2.10; H21 0.49 -2.68 2.04; Ru(s) 0.54 0.36 -1.65; Ru(s) -0.80 -1.91 -0.91; Ru(s) -2.03 0.44 -0.73; Ru(s) 2.44 -0.14 0.04; Ru(s) 1.18 2.27 -0.01; Ru(s) -4.64 0.65 -0.13; Ru(s) -3.36 -1.78 -0.13; Ru(s) 3.77 -2.48 0.07; H(l) -0.43 -3.25 0.32; H(l) 4.47 -3.72 1.14; H(l) 2.80 1.70 0.73"}, "notes": ["RuCp2* is bound differently on the clean face (Ru to 5 Ru; C to 1 Ru (×6)), so the two faces' values are of unlike states."], "doubts": ["Some of these results are doubtful; see the notes after them."], "notes_on_the_results": {"doubts": ["RuCp2* has a ring that lies on the surface, and holds its Ru by only one carbon, so it's well on the way to splitting.", "In rev-vdW-DF2 1 of 2 starts of RuCp2* on the clean face didn't stay as they were. The lowest of those became Ru(Cp)* + (Cp)*, 1.53 eV below the given state, which may be short-lived."]}, "run_times": ["a search for a fragment's layers with the learned potential PET-MAD (140 atoms): 1,670 s on 16 vCPUs (AMD EPYC).", "anneals by molecular dynamics, and relaxations with a learned potential, and not DFT (120 atoms): 63 s on one shared H100.", "relaxations with a learned potential, and not DFT, 2 runs (120 to 141 atoms): 1 to 3 s each on one shared H100.", "rev-vdW-DF2 relaxation of a slab in our DFT code, 10 runs (120 to 141 atoms): 158 to 3,664 s each on 16 vCPUs (AMD EPYC, Intel Xeon).", "rev-vdW-DF2 single point on a slab in our DFT code, with a search for lower electronic states, 5 runs (120 to 141 atoms): 84 to 1,561 s each on 16 vCPUs (AMD EPYC, Intel Xeon).", "a search for a fragment's poses with the learned potential PET-MAD (121 atoms): 1,152 s on 16 vCPUs (AMD EPYC).", "a search for a fragment's poses among spectators with the learned potential PET-MAD (141 atoms): 1,120 s on 16 vCPUs (AMD EPYC).", "r²SCAN+rVV10 single point on a slab in our DFT code, with a search for lower electronic states, 3 runs (120 to 141 atoms): 261 to 1,177 s each on 16 vCPUs (AMD EPYC, Intel Xeon).", "optB88-vdW single point on a slab in our DFT code, with a search for lower electronic states, 3 runs (120 to 141 atoms): 77 to 188 s each on 16 vCPUs (AMD EPYC, Intel Xeon).", "RPBE single point on a slab in our DFT code, with a search for lower electronic states, 3 runs (120 to 141 atoms): 51 to 84 s each on 16 vCPUs (AMD EPYC).", "rev-vdW-DF2 force constants of an adsorbate by finite differences in our DFT code, 4 runs (141 atoms): 1,332 to 3,154 s each on 16 vCPUs (AMD EPYC, Intel Xeon).", "rev-vdW-DF2 relaxation with a molecule's height held in our DFT code, with the learned potential PET-MAD choosing the steps, 2 runs (141 atoms): 772 to 2,144 s each on 16 vCPUs (Intel Xeon)."]}